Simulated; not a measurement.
{"film": "amorphous In–Ga oxide (In:Ga = 1:2)", "defect": "an oxygen vacancy", "method": "Plane-wave PAW DFT in VASP 6.6.1, with the potentials In_d, Ga_d_GW, Zn, O and H, at 450 eV, in a periodic amorphous cell of about 72 metal atoms, made self-consistent at the one k-point (¼, ¼, ¼). Each run begins with a rough one in PBEsol, which in a charged cell gives a BRMIX warning, as it starts from neutral atoms. Every run is a single point at a structure that r²SCAN relaxed in our DFT code, in a cell that a learned potential had quenched. A defect's structure is a minimum from a search about one site. It needn't be the lowest there, nor its charge the stable one. The cell has one defect for about 100 O, and a uniform background cancels any charge. Its O are matched to the perfect film's by the least movement, which also names any vacant site, and a distance from the defect is from the nearest of that site and its H. r²SCAN and LAK are meta-GGAs, and HSE06 is a screened hybrid. A quadrupole coupling, as NMR sees it, is C_Q = eQV_zz/h, where V_zz is the largest principal value in size of the electric field gradient at the nucleus, with the atoms at rest and no spin. η is that tensor's asymmetry, from 0 to 1, and near 1 the sign of C_Q means little. Q is 2.85783 for ²H, −25.58 for ¹⁷O, 772 for ¹¹⁵In, 107 for ⁷¹Ga and 122 for ⁶⁷Zn, in mb (Pyykkö, Mol. Phys. 116, 1328, 2018), the last good to 8%. The cores are frozen, so their polarisation is left out. The atoms described are any H, any hydroxyl's O, the nearest metal to any H on metal and, where electrons are trapped, the nearby metal or pair of metals whose spheres gain most s electrons in r²SCAN. Beside an H, those must also match the metals that hold the electrons in our DFT code. If that leaves no O or no metal, the most changed one is added, which is that within 4 Å whose 1s level the defect moves most, up or down. In, Ga and Zn count as bonded to O within 2.65, 2.35 and 2.5 Å, and to H within 2.45, 2.2 and 2.25, and H to O within 1.3.", "film's_making": "The film is modelled by 8 cubic, periodic and stoichiometric cells of 180 atoms, with no surface and no hydrogen of their own. A learned potential cooled each from a melt, at 10 K/ps from 1,900 to 700 K, at no pressure. r²SCAN relaxed the cells to zero pressure, though a cube keeps a shear stress of about 1 GPa, and aged them: it put a vacancy (neutral, and +2) or a proton at each O, or a hydride beside each metal atom, relaxed, undid that and relaxed again, and kept any form that was over 0.04 eV lower with no O–O or metal–metal bond. A wider search can still find lower ones. A sputtered or ALD film isn't made so, and its structure may differ.", "known_errors": "Against PySCF's r²SCAN with all electrons in 11 small molecules, the gradients at In, Ga and Zn were on average 10 to 12% too small with the usual potentials, and 2 to 4% with semicore ones, which free the next s and p shells. With either they were about 4% too small at O, and 3% too large at H. In four cells of amorphous InGaZnO₄, semicore potentials raised In's by 10%, Ga's by 9% and Zn's by 4%. No value here is corrected for that. In five defects' cells with the usual potentials, a cutoff of 600 eV or four k-points moved an element's in r²SCAN by under 1% on average. No larger cell was tried, and no second code has repeated a film.", "lab_check": "Against seven measured couplings of Zn, Ga and O in crystalline oxides and hydroxides, r²SCAN's median miss was 20%, which misses our bar of 15%, LAK's 20% and HSE06's 18%. r²SCAN's were 20 to 26% too small at three Ga, 43% at the one Zn, and up to 17% too large at three O. With semicore potentials, which we tried afterwards, its median miss was 18%. We found none at In or H, or in a film.", "series": "Quadrupole couplings: oxygen vacancies in amorphous In–Ga oxide (In:Ga = 1:2)", "cell": {"name": "cell 6, site 135", "atoms_with_no_defect": "In24 Ga48 O108", "side_Å": 13.07, "film's_density_g/cm³": 5.82}, "charge": "+2", "metals_about_the_vacant_site_in_the_perfect_film": "In2Ga2", "atoms_within_4_Å_of_the_defect_or_described_below,_by_their_numbers_in_this_cell,_xyz_in_Å": "the vacant site: 0.00 0.00 0.00; O 125: 1.56 -1.08 0.85; O 144: -0.78 1.07 1.80; Ga 41: 0.45 -2.28 0.10; In 17: 1.30 0.75 1.85; Ga 40: -1.86 1.47 0.37; In 16: 1.12 -0.15 -2.16; O 154: -0.03 -1.83 -1.62; O 178: -2.42 -0.05 -0.51; O 177: 1.86 1.91 0.07; O 126: -0.98 2.65 -0.73; O 109: -0.83 0.41 -2.94; O 166: -1.07 -2.75 1.08; Ga 65: -2.22 -0.59 -2.30; O 142: 3.05 -1.02 -1.57; In 6: -3.09 -1.88 0.24; O 81: 1.74 1.67 -2.80; In 7: 0.84 3.70 -0.13; O 146: 0.72 -0.04 3.77; In 12: 3.69 -1.23 0.36; O 171: -2.61 -2.35 -1.80; O 176: 3.56 0.55 1.62", "nuclei": [{"nucleus": "¹⁷O of atom 154", "is": "the most changed O within 4 Å", "neighbours_(and_how_many_O_each_metal_has)": "Ga at 1.84 Å (4 O), Ga at 1.90 Å (4 O), In at 2.11 Å (5 O)", "from_the_defect_Å": 2.45, "in_the_perfect_film": "Ga at 1.84 Å (5 O), Ga at 1.85 Å (5 O), In at 2.17 Å (6 O)", "moved_from_there_Å": 0.19, "in_the_perfect_film_in_r²SCAN": {"C_Q_MHz": -5.41, "η": 0.83}, "C_Q_MHz": {"r²SCAN": 5.25, "LAK": 5.04, "HSE06": 5.38}, "η": {"r²SCAN": 0.76, "LAK": 0.79, "HSE06": 0.76}}, {"nucleus": "¹¹⁵In of atom 16", "is": "the most changed metal within 4 Å", "neighbours": "O at 2.03, 2.11, 2.13, 2.18 and 2.19 Å; nearest metal Ga at 3.18 Å", "from_the_defect_Å": 2.44, "in_the_perfect_film": "O at 2.05, 2.15, 2.17, 2.17, 2.29 and 2.30 Å; nearest metal Ga at 2.89 Å", "moved_from_there_Å": 0.31, "in_the_perfect_film_in_r²SCAN": {"C_Q_MHz": -201, "η": 0.24}, "C_Q_MHz": {"r²SCAN": 288, "LAK": 286, "HSE06": 305}, "η": {"r²SCAN": 0.79, "LAK": 0.79, "HSE06": 0.77}}], "other_atoms_within_4_Å": {"columns": "the atom (and its neighbours), its distance from the defect in Å, C_Q in MHz in the perfect film in r²SCAN, the same here in r²SCAN, LAK and HSE06, and η here in r²SCAN", "rows": ["O 125 (In2Ga, was In3Ga) 2.07 1.34 3.99 3.67 4.24 0.64", "O 144 (In2Ga, was In2Ga2) 2.24 3.07 4.54 4.16 4.80 0.47", "Ga 41 (4 O, was 5 O) 2.32 12.6 -11.7 -11.7 -12.2 0.53", "In 17 (6 O, was 7 O) 2.38 -69 125 124 131 0.43", "Ga 40 (4 O, was 5 O) 2.40 -7.1 4.1 4.2 4.3 0.59", "O 178 (InGa2) 2.47 5.60 5.39 4.93 5.65 0.39", "O 177 (In2Ga) 2.67 4.49 4.29 4.06 4.41 0.44", "O 126 (InGa2) 2.92 5.50 5.36 4.98 5.57 0.44", "O 109 (In2Ga) 3.08 5.21 5.21 4.87 5.40 0.22", "O 166 (In2Ga2) 3.14 -2.30 -2.60 -2.45 -2.69 0.48", "Ga 65 (4 O) 3.25 23.7 23.9 24.0 24.8 0.92", "O 142 (In3) 3.58 5.79 5.93 5.49 6.23 0.43", "In 6 (6 O) 3.63 -316 -324 -322 -341 0.26", "O 81 (InGa2) 3.69 5.70 5.68 5.28 5.92 0.38", "In 7 (5 O) 3.80 81 -78 -78 -82 0.61", "O 146 (In2Ga) 3.83 5.56 5.81 5.45 6.01 0.22", "In 12 (5 O) 3.91 -228 -233 -231 -247 0.54", "O 171 (InGa2) 3.94 6.60 6.21 5.95 6.37 0.58", "O 176 (In2Ga2) 3.95 -2.95 -3.39 -3.29 -3.42 0.55"]}, "run_times": ["r²SCAN ground state, with core levels and field gradients, in VASP, 2 runs (179 to 180 atoms): 623 to 742 s each on 16 vCPUs (AMD EPYC, Intel Xeon).", "LAK ground state, with core levels and field gradients, in VASP (179 atoms): 716 s on 16 vCPUs (AMD EPYC).", "HSE06 ground state, with core levels and field gradients, in VASP (179 atoms): 2,850 s on 16 vCPUs (Intel Xeon)."]}